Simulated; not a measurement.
{"formula": "Ca3SbBO3", "space_group": "P6_3/mmc", "property": "point defect", "of": {"defect": "Li on Ca's site", "site": ["Ca", "4f", "1/3", "2/3", 0.6135]}, "method": {"name": "r²SCAN supercell at one k-point, searched from several starting structures in PBEsol, corrected for its size, and set against HSE06's band edges", "program": "VASP 6.6.1, with our DFT code for the band edges and the permittivity, and pydefect 0.10.1 for the correction", "known_error": "Twenty-four acceptors' levels were 0.26 eV from measured ones on average, and mostly too deep, and localised holes were up to 0.8 eV too deep; formation energies were 0.5 eV off for Schottky and Frenkel pairs, nearly all in halides, and a like calculation of neutral oxygen vacancies was 0.8 eV off."}, "notes": ["The remaining notes are on the crystal's structure and ground state.", "The gap in r²SCAN is typically 20 to 30% too narrow, by our tests.", "With spin–orbit coupling a gap in r²SCAN is usually too narrow, so it needn't be nearer the real one than the gap without."], "caution": "Some of these results are doubtful; see the notes after them.", "structure": {"cell": {"a": 5.132, "c": 12.781}, "sites": [["Ca", "2b", 0, 0, 0.25], ["Ca", "4f", "1/3", "2/3", 0.6135], ["Sb", "2a", 0, 0, 0], ["B", "2c", "1/3", "2/3", 0.25], ["O", "6h", 0.4879, 0.9758, 0.25]], "relaxed_in": "r²SCAN", "starting_structure": "a calculated one, made by putting other elements into a structure from the Materials Project or the Crystallography Open Database and relaxing it with the learned potential PET-OMat"}, "values": {"host_band_gap_eV": 2.89, "stable_charges": [0, -1], "further_charges_may_be_stable": true, "transition_levels": [{"charges": "0/-1", "above_valence_band_eV": 0.86, "below_conduction_band_eV": 2.03, "kind": "hole localised at the defect"}], "formation_energy_with_fermi_level_at_valence_band_top_eV": {"0": 0.78, "-1": 1.64}, "formation_energy_with_fermi_level_in_mid_gap_eV": 0.19, "growth_for_these_energies": {"favours_the_defect": "most", "chemical_potentials_from_elements_at_0_K_eV": {"Li": -1.03, "Ca": -2.3}, "in_equilibrium_with": ["elemental Sb", "solid LiCaSb from the Materials Project", "solid Li₄Ca(BO₃)₂ from the Materials Project"]}, "unpaired_electrons": {"0": 1, "-1": 0}, "capture_of_a_carrier": {"charge_before": 0, "captures": "electron", "zero_phonon_line_eV": 2.03, "relaxation_energy_eV": 0.49, "mean_phonon_energy_meV": 46, "huang_rhys_factor": 10.6, "classical_barrier_to_nonradiative_capture_eV": 1.23, "emission_peak_if_radiative_eV": 1.55, "emission_width_at_300_K_eV": 0.42}}, "ground_state": {"method": "r²SCAN", "program": "our DFT code", "energy_above_hull_meV_per_atom": 0, "magnetic_order": "none"}, "notes_on_the_results": {"notes": ["Charges from +1 to −1 were calculated, in a supercell of 64 atoms whose images lie 10.3 Å apart. There, at one mean-value k-point, away from Γ, VASP relaxed eight defect structures with PBEsol, and then, with r²SCAN, the best at each charge that the defect held. A relaxation stops, often at its first step in the second functional, once it is predicted to gain under 4 meV more in the first or 8 meV in the second, and that gain is counted. One that runs out of steps may have up to 50 meV left. The size correction (after Kumagai and Oba) uses a static permittivity of 10.0 to 13.8 by axis. Of two sites it is on the one that is lowest at a charge of −1, by 0.03 eV in PBEsol. Its other charges were started only there, and on another site its levels may differ.", "Aligned by the mean electrostatic potential, HSE06's valence-band top lies 0.21 eV below r²SCAN's, and its conduction-band bottom 0.16 eV above r²SCAN's, whose gap is 2.53 eV with the supercell's settings. These values leave out spin–orbit coupling, which narrows the ground state's gap by 0.16 eV. Unless it is said below, a deep level stays put while those edges move, so its depth changes by that edge's shift.", "At the level (0/−1) the hole is localised on and around one Sb (one with 7 Ca neighbours). Its energy is taken from the orbital that it empties, in the distorted cell with that orbital filled, since r²SCAN would spread it out, and moves with the valence-band top from r²SCAN to HSE06. It isn't known whether the defect can turn positive, since no starting structure put a second hole into the first one's distortion.", "At a charge of −1, it has 3 O at 2.03 Å, where Ca had 3 O at 2.36 Å and 3 Sb at 3.30 Å (of which 3 Sb are now 3.58 Å away), and lies 0.5 Å off the site. At a charge of 0 the defect has the localised hole. 46% of its orbital is on one Sb, with 30% in all on two more Sb and 6% on one Ca, up to 5.1 Å away. The first Sb's 7 bonds to Ca, of 3.16 to 3.27 Å, lengthen by between 0.05 and 0.09 Å.", "At a charge of 0 the defect can capture an electron from the conduction-band bottom, which frees 2.03 eV. The atoms then move, by 1.7 amu^½ Å in mass-weighted distance, and give 0.49 eV to phonons, so the emission peaks at 1.55 eV. Of that relaxation, 0.26 eV is the correction for the cell's size, mostly for the ions' polarisation beyond it. The motion and its forces are only those within the cell. By the forces that set off that motion, the phonons' mean energy is 46 meV, and so the Huang–Rhys factor is 11. That makes the band 0.35 eV wide at half its height in the cold, and 0.42 eV at 300 K. The two states' parabolas cross 1.2 eV up, which is the classical barrier to capture without light. Any error in HSE06's gap passes into these energies. Stiff modes rule the phonons' mean energy, so the Huang–Rhys factor is a lower bound. In our tests in GaN, this method's emission peaks were 0.15 to 0.9 eV too low.", "By this method a hole also traps itself in the perfect crystal, by perhaps 0.22 eV, so no more than the rest of its depth binds it to the defect.", "O₂ is taken as no richer than at 1000 K and 1 bar, and all else is at 0 K. With the Fermi level less than 1.25 eV below the conduction-band bottom its energy is below zero, so it would form until it had pushed the Fermi level back.", "Only the nearest neighbours are listed, so longer bonds may be left out. HSE06 often makes so wide a gap too narrow, by a few tenths of an eV or, in the widest, by over 2 eV, so levels may lie further from one edge or both than is given, and one just inside the true gap may be missed. The edges' error also passes into the formation energies of charged states, and of those with a shallow or localised carrier."]}, "run_times": {"this_property": ["Our DFT code, r²SCAN single point (16 atoms, 50 k-points): 10 s on 4 vCPUs (Intel Xeon).", "Our DFT code, HSE06 single point with band energies (16 atoms, 50 k-points, bands at 1 k-point): 49 s on 16 vCPUs (Intel Xeon).", "Our DFT code, r²SCAN single point with band energies (16 atoms, 108 k-points, bands at 4 k-points): 16 s on 4 vCPUs (Intel Xeon).", "Our DFT code, r²SCAN DFPT Γ-point phonons, permittivity and Born charges with their ground state (16 atoms, 81 k-points, further k-points of its own for the field's response): 46 s on 16 vCPUs (AMD EPYC).", "pydefect, finite-size charge corrections, 13 runs: 2 to 6 s each on 4 vCPUs (Intel Xeon), summing to 35 s.", "Its runs, timed or not, include those on the perfect crystal, and any on an element, but not those behind its hull of competing phases."]}}